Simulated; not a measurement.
{"formula": "Ba4AlBi8", "space_group": "Pmm2", "property": "orbital make-up of the electronic states", "method": {"name": "r²SCAN+rVV10, with Löwdin's projections of the states", "program": "our DFT code", "known_error": "In our tests on 61 crystals, our DFT code and VASP agreed within 0.05 eV on a centre and 1 point on a share nine times in ten, but another choice of orbitals often changes a share by 10 to 60% of itself, and typically moves a centre by 0.1 eV, or by 0.3 for an early metal's d and 0.7 for a metal's p."}, "notes": ["Our DFT code projects the states on free atoms' orbitals, made orthogonal by Löwdin's method, and our own script averages over energy, so counts and shares are approximate.", "A shell's centre is the mean energy of the middle 80% of its filled states, over all its element's atoms, and its marks are the means around their 10% and 90% points. Its count includes its share of the bonds, so a formally empty shell has one too.", "Energies are from the Fermi level, and states are counted down to −17 eV. A shell may have gaps between its marks, so its centre is a mean and needn't be a level. Weight in a distant band can pull a mark far out, and the centre too.", "Densities of states are of both spins, and are converged to about 5%, except beside narrow peaks and in dips. Those at the Fermi level are averaged over about 0.1 eV, so beside a steep edge they take in its tail.", "The rest of the states lies in shells that aren't named, such as most elements' outer s, or in no orbital, as between the atoms. Most metals' empty p shells aren't projected on, so their neighbours' counts and shares take in part of that weight.", "The empty d shell of Ba is projected on for the shares, and not for the counts.", "The d shell of Ba is wide enough to take in part of the neighbours' states, so its weight at the Fermi level can be too high.", "These states are calculated without spin–orbit coupling, which would split Ba 5p and Bi 6p."], "structure": {"cell": {"a": 4.783, "b": 5.146, "c": 18.741}, "sites": [["Ba", "1a", 0, 0, 0], ["Ba", "1b", 0, 0.5, 0.4829], ["Ba", "1c", 0.5, 0, 0.1981], ["Ba", "1d", 0.5, 0.5, 0.6952], ["Al", "1a", 0, 0, 0.7729], ["Bi", "1a", 0, 0, 0.3492], ["Bi", "1a", 0, 0, 0.6241], ["Bi", "1b", 0, 0.5, 0.1584], ["Bi", "1b", 0, 0.5, 0.851], ["Bi", "1c", 0.5, 0, 0.5049], ["Bi", "1c", 0.5, 0, 0.8526], ["Bi", "1d", 0.5, 0.5, 0.0483], ["Bi", "1d", 0.5, 0.5, 0.3343]], "relaxed_in": "r²SCAN+rVV10", "starting_structure": "a calculated one from the Alexandria database"}, "values": {"filled_shells": {"Ba 5p": {"electrons_per_atom": 6.0, "centre_eV": -13.97, "lower_mark_eV": -14.3, "upper_mark_eV": -13.1}, "Al 3p": {"electrons_per_atom": 2.1, "centre_eV": null, "lower_mark_eV": null, "upper_mark_eV": -1.3}, "Bi 6s": {"electrons_per_atom": 1.9, "centre_eV": -10.71, "lower_mark_eV": -12.1, "upper_mark_eV": -7.5}, "Bi 6p": {"electrons_per_atom": 3.7, "centre_eV": -2.25, "lower_mark_eV": -5.2, "upper_mark_eV": -0.7}}, "states_at_the_fermi_level_per_eV_per_atom": 0.45, "mean_states_per_eV_per_atom_in_ranges_from_the_fermi_level": {"−1.5 to 0 eV": 0.54, "−0.3 to 0 eV": 0.48, "0 to 0.3 eV": 0.42, "0 to 1.5 eV": 0.48}, "shares_at_the_fermi_level_percent": {"Bi 6p": 65, "Ba 5d": 18, "Bi 6s": 5, "Al 3p": 3, "the rest": 9}, "states_at_the_fermi_level_per_eV_per_atom_of_its_element": {"Ba 5d": 0.26, "Al 3p": 0.21, "Bi 6s": 0.039, "Bi 6p": 0.48}}, "ground_state": {"method": "r²SCAN+rVV10", "program": "our DFT code", "energy_above_hull_meV_per_atom": 61, "magnetic_order": "none"}, "notes_on_the_results": {"notes": ["Part of Al 3p lies far down, among the s bands, which pull its lower mark down to −11.9 eV, and can pull its centre too, which comes out at −4.66 eV, so neither is given as a value.", "Within 1.5 eV of the Fermi level the density of states, per eV and atom and averaged over about 0.1 eV, is highest (0.85) at the lower end of that range. Within 1.5 eV of the Fermi level it is lowest (0.32) at −0.60 eV."]}, "run_times": {"this_property": ["Our DFT code, r²SCAN+rVV10 single point with density of states, 2 runs (13 atoms, 168 k-points, 728-point k-mesh for the density of states): 2.4 to 2.8 min each on 16 vCPUs (AMD EPYC).", "Of these, the runs added for the analysis of the shells (methods run: r²SCAN+rVV10) used 38 vCPU-minutes.", "Of these, the runs added for the analysis of the Fermi level (methods run: r²SCAN+rVV10) used 45 vCPU-minutes.", "A calculation may also rest on runs that weren't added for it."]}}